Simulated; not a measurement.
{"formula": "C6H4AgN3O3", "space_group": "P-1", "property": "refractive index and optical absorption", "method": {"name": "r²SCAN+rVV10 by independent particles, moved to HSE06's gap, without excitons, local fields, phonons or spin–orbit coupling", "program": "dft", "known_error": "In our tests on 54 crystals with direct gaps over 1.2 eV, it missed the refractive index measured below the gap by 3% on average, while Abbe numbers were about a quarter too high, and absorption near the edge was often only half the measured."}, "notes": ["Local fields would lower the index and the absorption most for light polarised perpendicular to its chains.", "The onsets share the error of HSE06's gap. In our tests on 80 compounds of Cu or Ag, HSE06 missed the measured gap by 0.35 eV on average, and was usually too narrow.", "Coordinates of k are in the reciprocal axes of the conventional cell.", "The remaining notes are on the crystal's structure and ground state.", "r²SCAN+rVV10 puts Cu's and Ag's filled d levels too high, so such a compound's gap is typically 0.6 to 1.1 eV too narrow, and can close."], "structure": {"cell": {"a": 4.945, "b": 6.218, "c": 10.696, "alpha": 85.33, "beta": 87.12, "gamma": 85.49}, "sites": [["Ag", "2i", 0.1689, 0.1727, 0.0357], ["C", "2i", 0.1413, 0.7695, 0.7005], ["C", "2i", 0.2721, 0.676, 0.142], ["C", "2i", 0.3102, 0.8228, 0.7915], ["C", "2i", 0.394, 0.4501, 0.684], ["C", "2i", 0.4595, 0.2575, 0.6096], ["C", "2i", 0.4562, 0.5093, 0.2134], ["O", "2i", 0.0483, 0.6193, 0.112], ["O", "2i", 0.3173, 0.8478, 0.3834], ["O", "2i", 0.3733, 0.853, 0.1108], ["N", "2i", 0.1905, 0.5877, 0.644], ["N", "2i", 0.2664, 0.2147, 0.535], ["N", "2i", 0.4911, 0.3167, 0.1653], ["H", "2i", 0.0295, 0.1203, 0.3276], ["H", "2i", 0.0856, 0.3031, 0.5356], ["H", "2i", 0.293, 0.9817, 0.8273], ["H", "2i", 0.2924, 0.0837, 0.4824]], "relaxed_in": "r²SCAN+rVV10", "starting_structure": "a measured one from the Crystallography Open Database"}, "values": {"refractive_index_at_long_wavelengths": 1.92, "electronic_permittivity": 3.68, "refractive_index_at_589_nm": 1.99, "refractive_index_at_589_nm_by_polarisation": {"at 48° from c": 1.71, "at 42° from c": 2.07, "at 40° from b": 2.16}, "birefringence_at_long_wavelengths": 0.386, "birefringence_at_589_nm": 0.444, "abbe_number": 15, "onset_of_direct_absorption_at_1_per_μm_eV": 3.37, "onset_above_band_gap_eV": 0.11, "onset_of_direct_absorption_at_10_per_μm_eV": 3.64, "direct_absorption_at_589_nm_per_μm": 0, "efficiency_of_an_ideal_solar_cell_0.5_μm_thick_by_direct_absorption_percent": 1.8}, "ground_state": {"method": "r²SCAN+rVV10", "program": "dft", "energy_above_hull_meV_per_atom": 225, "magnetic_order": "none"}, "notes_on_the_results": {"notes": ["Every transition is moved up by 1.18 eV, which makes the least direct gap 3.37 eV, as in HSE06. The band gap in HSE06 is 3.27 eV, and without phonons nothing is absorbed between the two.", "The transition across r²SCAN+rVV10's least direct gap, at a point near k = (0.05, −0.03, 0.23), is weak: its Kane energy 2|p|²/m is 0.11 eV, as a mean over polarisations. No transition at that point up to 3.0 eV higher has a mean Kane energy of 1 eV.", "Some polarisation reaches 1 per μm at 3.37 eV, and at 3.56 eV all of them do, a spread of 0.19 eV. The first polarisation lies at 37° from b and the last at 28° from a, 90° apart.", "Up to 10 eV, the mean ε₂, smoothed, has peaks of 3.0 at 4.1 eV, 3.5 at 5.7 eV and 2.9 at 7.6 eV.", "The remaining notes are on the crystal's structure and ground state.", "Its volume ends 5% smaller than in the measured structure from which it began. The calculation leaves out thermal and zero-point expansion."]}, "run_times": {"this_property": ["HSE06 single point with band energies (34 atoms, 32 k-points, bands at 8 k-points): 49 s on 16 vCPUs (AMD EPYC).", "r²SCAN+rVV10 single point with independent-particle optics, 2 runs (34 atoms, 60 k-points): 19 s (1 k-point for the optics, 44 empty bands) and 3.4 min (81 empty bands) on 16 vCPUs (AMD EPYC).", "Together these used 72 vCPU-minutes."]}}